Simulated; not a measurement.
{"formula": "TaMnIrGa", "space_group": "F-43m", "property": "orbital make-up of the electronic states", "method": {"name": "r²SCAN, with Löwdin's projections of the states", "program": "our DFT code", "known_error": "In our tests on 61 crystals, our DFT code and VASP agreed within 0.05 eV on a centre and 1 point on a share nine times in ten, but another choice of orbitals often changes a share by 10 to 60% of itself, and typically moves a centre by 0.1 eV, or by 0.3 for an early metal's d and 0.7 for a metal's p."}, "notes": ["Our DFT code projects the states on free atoms' orbitals, made orthogonal by Löwdin's method, and our own script averages over energy, so counts and shares are approximate.", "A shell's centre is the mean energy of the middle 80% of its filled states, over all its element's atoms, and its marks are the means around their 10% and 90% points. Its count includes its share of the bonds, so a formally empty shell has one too.", "Energies are from the valence-band top, and states are counted down to −12 eV, or −17 for Ta 5d, Ga 4s and Ga 4p. A shell may have gaps between its marks, so its centre is a mean and needn't be a level. Weight in a distant band can pull a mark far out, and the centre too.", "The shares of the highest filled and the lowest empty state are means over any states that are degenerate with them. Those within 0.3 eV can differ, since a flatter band nearby can outweigh that state.", "The rest of the states lies in shells that aren't named, such as most elements' outer s, or in no orbital, as between the atoms. Most metals' empty p shells aren't projected on, so their neighbours' counts and shares take in part of that weight.", "These states are calculated without spin–orbit coupling, which would split Ir 5d and Ta 5d.", "The remaining notes are on the crystal's structure and ground state.", "In an intermetallic compound, boride, carbide or silicide of a transition metal, the gap in r²SCAN can be too wide as well as too narrow."], "structure": {"cell": {"a": 6.085}, "sites": [["Ta", "4a", 0, 0, 0], ["Mn", "4c", 0.25, 0.25, 0.25], ["Ir", "4d", 0.75, 0.75, 0.75], ["Ga", "4b", 0.5, 0.5, 0.5]], "relaxed_in": "r²SCAN", "starting_structure": "a calculated one from the Open Quantum Materials Database"}, "values": {"filled_shells": {"Ta 5d": {"electrons_per_atom": 3.9, "centre_eV": -3.8, "lower_mark_eV": -6.7, "upper_mark_eV": -1.7}, "Mn 3d": {"electrons_per_atom": 6.1, "centre_eV": -1.59, "lower_mark_eV": -4.0, "upper_mark_eV": -0.8}, "Ir 5d": {"electrons_per_atom": 7.9, "centre_eV": -4.3, "lower_mark_eV": -6.1, "upper_mark_eV": -2.0}, "Ga 4s": {"electrons_per_atom": 1.1, "centre_eV": -8.38, "lower_mark_eV": -10.1, "upper_mark_eV": -3.4}, "Ga 4p": {"electrons_per_atom": 2.5, "centre_eV": -4.54, "lower_mark_eV": -7.2, "upper_mark_eV": -2.0}}, "shares_within_0.3_eV_of_the_valence_band_top_percent": {"Mn 3d": 58, "Ir 5d": 18, "Ta 5d": 16, "Ga 4p": 2, "the rest": 5}, "shares_within_0.3_eV_of_the_conduction_band_bottom_percent": {"Ta 5d": 75, "Mn 3d": 13, "Ir 5d": 8, "Ga 4p": 2, "the rest": 2}, "shares_of_the_highest_filled_state_percent": {"Mn 3d": 51, "Ta 5d": 23, "Ir 5d": 18, "Ga 4p": 1, "the rest": 7}, "shares_of_the_lowest_empty_state_percent": {"Ta 5d": 98, "the rest": 2}}, "ground_state": {"method": "r²SCAN", "program": "our DFT code", "energy_above_hull_meV_per_atom": 75, "magnetic_order": "none"}, "run_times": {"this_property": ["Our DFT code, r²SCAN single point with density of states (4 atoms, 8×8×8 k-mesh, 16×16×16 k-mesh for the density of states): 16 s on 4 vCPUs (AMD EPYC)."]}}